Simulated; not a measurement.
{"material": "VSi₂ on CdS(0001)", "family": "semiconductors under one contact", "design": {"semiconductor": "CdS", "face": "(0001)", "contact": "VSi2"}, "name": "VSi₂ on CdS(0001)", "semiconductor": "CdS", "semiconductor_face": "(0001)", "contact": "VSi2", "contact_structure": "CrSi₂ type", "contact_space_group": "P6_222", "spin": "none, so any magnetic order is left out", "terminating_element": null, "segregated_element": null, "method": "Periodic cells of alternating semiconductor and contact, each with two interfaces and its own orientation of the contact, which takes the strain. The learned potential PET-MAD chose each cell's endings and arrangement. Our DFT code then relaxed all but the semiconductor's middle in r²SCAN (PAW, 480 eV). A barrier joins r²SCAN's Fermi level to the bulk's HSE06 band edges through the electrostatic potential in that middle, with spin–orbit coupling in the valence edge. It is the named face's, and the interface energy is the mean of that face's and the opposite one's. The interface energy is against the bulk semiconductor and the strained contact, whose strain energy is the learned potential's, at the chemical potentials given, which are in the middle of any range that is left free, and against the pure element for any added atoms. That with no reservoir has each cell at the potentials that favour it least, of those that the two crystals allow. A relaxation has settled once its forces are under 0.12 eV/Å and the next step promises under 0.03 eV, or once they are under 0.35 eV/Å and two steps have gained under 0.03 eV.", "check_against_measurements": {"summary": "The calculated electron barriers were compared with 84 published values, for cleanly laid metals and a few silicides on 16 semiconductors, and their difference between two semiconductors under one contact was 0.42 eV off (root mean square), or 0.38 eV without two partly finished cases. Diamond, SiC, GaN and ZnO were then set aside, as their barriers had been 0.6 to 1.2 eV off in separate checks of changing the contact, and on the other eleven it was 0.30 eV off, against 0.58 eV for predicting none, with barriers that were 0.16 eV too low on average, and nearly 0.4 eV on ZnS, ZnTe and CdTe. The difference between two contacts on one III–V crystal was worse than predicting none, and so was that between two nitrides or other such compounds on Si or Ge. On Ge, counting a later comparison, six of the seven contacts that were calculated under 0.35 eV measure 0.49 to 0.60. The ordered alloys, InAs, GaSb, AlSb, AlP, BP, BAs, BeTe, CdSe, the polar faces of CdS, compound contacts on any of these but Si and Ge, hole barriers, interface energies and the effect of changing the face are unchecked.", "properties": {"electron barrier": {"bar": "missed, with an error in a change of 0.42 eV, against a bar of 0.40 and 1.50 for predicting no change, once two partly finished cases are counted", "least_change_taken_as_resolved": "0.45 eV"}}, "failed": {"a barrier's change between two contacts on one III–V crystal": "an error in a change of 0.22 eV, against a bar of 0.40 and 0.17 for predicting no change", "a barrier's change between two nitrides or other such compounds on Si or Ge": "an error in a change of 0.36 eV, against a bar of 0.40 and 0.26 for predicting no change"}}, "notes": ["with one cell, the barrier is that of the arrangement found, and another search could give a different one", "on this polar face the barrier is rough, as the potential's slope in the semiconductor's middle is followed in a straight line to the face", "every interface is clean and at 0 K; the search lets the outer 3 to 4 Å of each crystal mix, which for a reactive metal can take up most or all of the contact, as that may be only 11 Å thick", "the search is short and can miss the lowest arrangement, and the barriers have no image lowering or band bending", "the k-mesh is shifted to leave out the zone's centre, so states at a band's very edge aren't sampled; a negative barrier means that the Fermi level lies in the band, and its size is rough", "VASP supplied the band edges' small steps from the k-mesh to the true extrema, and the spin–orbit shift", "the search could add or remove outer atoms, so the element that meets the contact needn't be the one that usually ends this face"], "caution": "Some of these results are doubtful; see the notes after them.", "electron_barrier_eV": -0.15, "hole_barrier_eV": 2.31, "hse06_band_gap_eV": 2.16, "interface_energy_J_per_m2": 1.25, "interface_energy_with_no_reservoir_J_per_m2": 2.12, "values_are": "means over the cells", "cells_without_a_result": 0, "barrier_standard_error_eV": 0.14, "barrier_standard_error_is": "from the 0.14 eV by which such a contact's cells usually scatter", "chemical_potentials_against_the_elements_eV": {"Cd": -0.81, "S": -0.81, "V": -0.7, "Si": -0.35}, "cells": [{"contact_face": "(0001)", "contact_strains_percent": [6.3, 6.3], "area_angstrom2": 60.2, "formula": "Cd27S33Si51V28", "electron_barrier_eV": -0.15, "hole_barrier_eV": 2.31, "interface_energy_J_per_m2": 1.25, "rough_electron_barrier_at_the_opposite_face_eV": 0.3, "k_mesh": [4, 4, 1], "largest_force_eV_per_angstrom": 0.096, "relaxation_settled": true, "thickest_mixed_layer_angstrom": 0.0, "contact_atoms": 79, "contact_atoms_over_3.6_angstrom_from_the_semiconductors": 58, "structure_from_the_learned_potential": {"lattice_angstrom": [[8.341, 0.0, 0.0], [-4.17, 7.223, 0.0], [1.295, 2.815, 43.022]], "species": ["V", "Si", "Si", "Si", "Si", "V", "Si", "Si", "V", "Si", "V", "Si", "V", "Si", "V", "Si", "Si", "Si", "V", "S", "S", "S", "S", "Cd", "Cd", "Cd", "S", "S", "S", "S", "Cd", "Cd", "Cd", "Cd", "S", "S", "S", "S", "Cd", "Cd", "Cd", "Cd", "S", "S", "S", "S", "Cd", "Cd", "Cd", "Cd", "S", "S", "S", "S", "Cd", "Cd", "Cd", "Cd", "S", "S", "S", "S", "Cd", "Cd", "Cd", "Cd", "S", "S", "S", "S", "Cd", "Cd", "Cd", "Cd", "S", "S", "S", "S", "S", "Si", "V", "Si", "V", "Si", "V", "Si", "Si", "V", "V", "Si", "V", "Si", "Si", "Si", "Si", "Si", "Si", "V", "V", "V", "Si", "Si", "Si", "Si", "Si", "Si", "Si", "Si", "Si", "V", "V", "V", "V", "V", "V", "Si", "Si", "Si", "Si", "Si", "Si", "Si", "Si", "Si", "V", "V", "V", "Si", "Si", "Si", "Si", "Si", "Si", "Si", "Si", "Si", "V", "V", "V"], "cartesian_positions_angstrom": [[-0.887, 4.274, -16.246], [-2.326, 6.679, -16.235], [0.49, 6.72, -16.227], [6.049, 1.862, -16.217], [4.625, 4.257, -16.21], [3.212, 6.695, -16.19], [0.528, 1.906, -16.178], [1.862, 4.275, -16.157], [3.286, 1.877, -16.157], [-2.304, 4.286, -14.248], [-0.966, 6.63, -14.235], [-3.669, 6.702, -14.223], [-0.883, 1.932, -14.18], [0.413, 4.398, -14.126], [3.256, 4.316, -14.122], [1.873, 1.731, -14.095], [1.753, 6.762, -14.073], [4.746, 1.817, -14.069], [1.573, 3.338, -12.24], [3.907, 2.783, -12.139], [2.356, 5.645, -12.124], [-1.6, 6.196, -11.925], [-0.442, 2.137, -11.827], [4.591, 0.211, -11.224], [-3.896, 6.99, -11.147], [6.113, 3.847, -11.143], [1.957, 3.547, -9.276], [4.363, 0.12, -8.756], [4.201, 7.151, -8.678], [6.197, 3.673, -8.666], [0.016, 2.42, -8.061], [2.124, 5.788, -8.041], [3.972, 2.567, -8.036], [-1.918, 6.116, -8.014], [2.085, 6.019, -5.5], [4.17, 2.408, -5.5], [-2.085, 6.019, -5.5], [0.0, 2.408, -5.5], [0.0, 0.0, -4.666], [-2.085, 3.612, -4.666], [4.17, 0.0, -4.666], [2.085, 3.612, -4.666], [0.0, 0.0, -2.112], [-2.085, 3.612, -2.112], [4.17, 0.0, -2.112], [2.085, 3.612, -2.112], [2.085, 6.019, -1.277], [4.17, 2.408, -1.277], [-2.085, 6.019, -1.277], [0.0, 2.408, -1.277], [2.085, 6.019, 1.277], [4.17, 2.408, 1.277], [-2.085, 6.019, 1.277], [0.0, 2.408, 1.277], [0.0, 0.0, 2.112], [-2.085, 3.612, 2.112], [4.17, 0.0, 2.112], [2.085, 3.612, 2.112], [0.0, 0.0, 4.666], [-2.085, 3.612, 4.666], [4.17, 0.0, 4.666], [2.085, 3.612, 4.666], [2.085, 6.019, 5.5], [4.17, 2.408, 5.5], [-2.085, 6.019, 5.5], [0.0, 2.408, 5.5], [-0.003, 2.382, 7.97], [-2.017, 6.095, 8.111], [4.249, 2.447, 8.106], [1.909, 5.985, 8.137], [4.106, 0.141, 9.226], [4.103, 7.165, 8.539], [2.064, 3.551, 8.8], [-2.013, 3.691, 8.806], [2.229, 1.809, 10.898], [7.861, -0.009, 11.106], [-1.232, 3.283, 11.216], [4.796, -0.093, 11.965], [4.32, 4.562, 12.072], [0.936, 0.991, 12.457], [6.636, 1.337, 12.535], [0.207, 4.163, 12.561], [2.404, 5.793, 12.558], [4.587, 2.408, 12.701], [2.405, 3.296, 12.694], [-2.365, 6.925, 14.296], [-1.043, 4.78, 14.449], [0.389, 2.336, 14.472], [0.416, 7.057, 14.448], [7.367, -0.095, 14.464], [4.518, 4.69, 14.49], [6.027, 2.517, 14.581], [3.122, 2.007, 14.59], [1.78, 4.71, 14.618], [-0.977, 2.295, 16.586], [3.206, 4.672, 16.569], [3.143, -0.1, 16.51], [0.411, -0.117, 16.514], [4.562, 2.282, 16.58], [0.358, 4.699, 16.569], [-2.389, 4.673, 16.556], [1.777, 7.119, 16.511], [1.748, 2.284, 16.579], [3.842, 5.912, 18.593], [3.839, 1.064, 18.598], [-0.321, 3.497, 18.621], [1.101, 1.067, 18.603], [5.26, 3.495, 18.616], [1.114, 5.913, 18.592], [-1.701, 5.904, 18.597], [6.646, 1.066, 18.6], [2.469, 3.494, 18.611], [0.387, 2.281, 20.657], [4.554, 4.696, 20.659], [4.557, -0.124, 20.657], [3.159, 7.082, 20.662], [3.158, 2.269, 20.656], [-1.018, 4.689, 20.658], [1.784, -0.108, 20.661], [5.959, 2.295, 20.657], [1.783, 4.714, 20.658], [-1.013, 2.298, 22.714], [3.161, 4.711, 22.714], [3.157, -0.113, 22.71], [0.385, -0.125, 22.717], [4.558, 2.283, 22.709], [0.383, 4.689, 22.708], [-2.386, 4.669, 22.715], [1.784, 7.085, 22.714], [1.785, 2.265, 22.714], [3.841, 5.894, 24.786], [3.845, 1.078, 24.752], [-0.323, 3.49, 24.765], [1.092, 1.086, 24.779], [5.251, 3.499, 24.771], [1.114, 5.872, 24.757], [-1.702, 5.89, 24.763], [6.647, 1.07, 24.772], [2.469, 3.491, 24.765]]}, "structure_relaxed_in_r2scan": {"lattice_angstrom": [[8.341, 0.0, 0.0], [-4.17, 7.223, 0.0], [1.308, 2.773, 43.082]], "species": ["V", "Si", "Si", "Si", "Si", "V", "Si", "Si", "V", "Si", "V", "Si", "V", "Si", "V", "Si", "Si", "Si", "V", "S", "S", "S", "S", "Cd", "Cd", "Cd", "S", "S", "S", "S", "Cd", "Cd", "Cd", "Cd", "S", "S", "S", "S", "Cd", "Cd", "Cd", "Cd", "S", "S", "S", "S", "Cd", "Cd", "Cd", "Cd", "S", "S", "S", "S", "Cd", "Cd", "Cd", "Cd", "S", "S", "S", "S", "Cd", "Cd", "Cd", "Cd", "S", "S", "S", "S", "Cd", "Cd", "Cd", "Cd", "S", "S", "S", "S", "S", "Si", "V", "Si", "V", "Si", "V", "Si", "Si", "V", "V", "Si", "V", "Si", "Si", "Si", "Si", "Si", "Si", "V", "V", "V", "Si", "Si", "Si", "Si", "Si", "Si", "Si", "Si", "Si", "V", "V", "V", "V", "V", "V", "Si", "Si", "Si", "Si", "Si", "Si", "Si", "Si", "Si", "V", "V", "V", "Si", "Si", "Si", "Si", "Si", "Si", "Si", "Si", "Si", "V", "V", "V"], "cartesian_positions_angstrom": [[-0.907, 4.344, -16.215], [-2.321, 6.718, -16.251], [0.507, 6.777, -16.255], [6.046, 1.895, -16.225], [4.619, 4.352, -16.24], [3.222, 6.751, -16.198], [0.499, 1.948, -16.169], [1.857, 4.277, -16.163], [3.268, 1.893, -16.168], [-2.388, 4.22, -14.238], [-0.912, 6.696, -14.285], [-3.626, 6.698, -14.225], [-0.901, 1.964, -14.148], [0.464, 4.443, -14.131], [3.293, 4.276, -14.124], [1.844, 1.741, -14.102], [1.747, 6.787, -14.097], [4.741, 1.837, -14.086], [1.508, 3.306, -12.274], [3.854, 2.744, -12.13], [2.316, 5.612, -12.113], [-1.602, 6.076, -11.969], [-0.398, 2.072, -11.766], [4.549, 0.144, -11.252], [-3.899, 6.879, -11.23], [6.104, 3.74, -11.184], [1.96, 3.552, -9.208], [4.35, 0.11, -8.767], [4.216, 7.129, -8.728], [6.202, 3.654, -8.686], [0.004, 2.385, -8.081], [2.133, 5.812, -8.052], [3.985, 2.555, -8.046], [-1.926, 6.094, -8.031], [2.085, 6.019, -5.5], [4.17, 2.408, -5.5], [-2.085, 6.019, -5.5], [0.0, 2.408, -5.5], [0.0, 0.0, -4.666], [-2.085, 3.612, -4.666], [4.17, 0.0, -4.666], [2.085, 3.612, -4.666], [0.0, 0.0, -2.112], [-2.085, 3.612, -2.112], [4.17, 0.0, -2.112], [2.085, 3.612, -2.112], [2.085, 6.019, -1.277], [4.17, 2.408, -1.277], [-2.085, 6.019, -1.277], [0.0, 2.408, -1.277], [2.085, 6.019, 1.277], [4.17, 2.408, 1.277], [-2.085, 6.019, 1.277], [0.0, 2.408, 1.277], [0.0, 0.0, 2.112], [-2.085, 3.612, 2.112], [4.17, 0.0, 2.112], [2.085, 3.612, 2.112], [0.0, 0.0, 4.666], [-2.085, 3.612, 4.666], [4.17, 0.0, 4.666], [2.085, 3.612, 4.666], [2.085, 6.019, 5.5], [4.17, 2.408, 5.5], [-2.085, 6.019, 5.5], [0.0, 2.408, 5.5], [-0.005, 2.404, 7.959], [-2.016, 6.115, 8.085], [4.222, 2.456, 8.089], [1.905, 5.993, 8.108], [4.115, 0.15, 9.26], [4.1, 7.187, 8.558], [2.052, 3.578, 8.894], [-2.04, 3.702, 8.766], [2.227, 1.751, 10.863], [7.833, -0.064, 11.089], [-1.278, 3.264, 11.172], [4.805, -0.13, 11.921], [4.328, 4.569, 12.123], [0.919, 0.991, 12.433], [6.653, 1.316, 12.528], [0.177, 4.05, 12.537], [2.421, 5.801, 12.572], [4.576, 2.321, 12.735], [2.433, 3.326, 12.672], [-2.35, 6.952, 14.29], [-1.039, 4.793, 14.416], [0.42, 2.321, 14.476], [0.436, 7.074, 14.424], [7.373, -0.1, 14.485], [4.518, 4.683, 14.483], [6.074, 2.533, 14.567], [3.092, 2.021, 14.585], [1.755, 4.692, 14.608], [-0.978, 2.317, 16.586], [3.206, 4.684, 16.555], [3.153, -0.097, 16.509], [0.425, -0.129, 16.496], [4.573, 2.287, 16.565], [0.358, 4.705, 16.556], [-2.367, 4.659, 16.548], [1.78, 7.122, 16.508], [1.77, 2.254, 16.589], [3.828, 5.915, 18.589], [3.828, 1.066, 18.6], [-0.335, 3.501, 18.629], [1.123, 1.052, 18.614], [5.302, 3.492, 18.617], [1.151, 5.906, 18.59], [-1.68, 5.899, 18.609], [6.655, 1.076, 18.609], [2.482, 3.487, 18.619], [0.397, 2.282, 20.676], [4.56, 4.695, 20.67], [4.567, -0.127, 20.669], [3.155, 7.056, 20.676], [3.158, 2.239, 20.671], [-1.016, 4.665, 20.678], [1.805, -0.09, 20.678], [5.979, 2.316, 20.674], [1.807, 4.735, 20.674], [-1.021, 2.318, 22.748], [3.154, 4.731, 22.743], [3.15, -0.092, 22.742], [0.392, -0.122, 22.744], [4.57, 2.281, 22.739], [0.395, 4.692, 22.74], [-2.36, 4.65, 22.743], [1.806, 7.062, 22.743], [1.811, 2.252, 22.744], [3.834, 5.898, 24.823], [3.837, 1.072, 24.793], [-0.333, 3.5, 24.807], [1.109, 1.086, 24.807], [5.279, 3.501, 24.807], [1.154, 5.878, 24.81], [-1.695, 5.892, 24.805], [6.664, 1.058, 24.82], [2.47, 3.505, 24.816]]}}], "notes_on_the_results": {"notes": ["in cell 1 the two interfaces together are rich in the semiconductor's anions, as the search could choose among a face's endings and add atoms; a real contact with fewer to draw on could have another barrier", "at electron barriers under 0.18 eV the Fermi level is inside r²SCAN's own conduction band, whose electrons may hold the barrier up", "the search could add or remove atoms at the chemical potentials given, as if from a reservoir, and the interface energy includes what that gained; had the two crystals been their only source, with pure elements left over, the same cells would give 2.12 J/m², or less if those elements reacted in turn", "the calculated gap is 0.2 to 0.4 eV narrower than the measured one"]}, "run_times": ["structure search with the learned potential PET-MAD (139 atoms): 592 s on 16 vCPUs (AMD EPYC).", "r²SCAN relaxation in our DFT code (139 atoms): 229 s on 16 vCPUs (AMD EPYC).", "r²SCAN single point in our DFT code (139 atoms): 609 s on 16 vCPUs (AMD EPYC)."]}